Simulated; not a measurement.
{"material": "amorphous In₀.₈Ga₀.₂O₁.₅ on InP", "family": "amorphous insulators on silicon, germanium and other cubic channels", "design": {"channel": "InP", "host": "In", "guest": "Ga", "share": 0.2, "nitrogen": 0}, "what": "one periodic stack of amorphous In₀.₈Ga₀.₂O₁.₅ and InP(001), with two interfaces", "formula": "Ga13In101O111P40", "method": "A stack is periodic, with two abrupt interfaces on InP(001), and has no native oxide, interlayer, hydrogen or fixed charge. Both of the channel's faces end in In. The insulator has just enough extra anions to take the electrons of the faces' cut bonds. The insulator was melted and quenched between the faces by the learned potential PET-MAD, with every mass set to 25 u, under restraints that keep the channel whole, its back bonds free of anions, the anions apart and the film unpolarised. Then r²SCAN relaxed it for up to about eight steps at one k-point, with the channel's inner planes held, and lined up the two sides by the potentials at their atoms. The insulator's edges are medians over 6 cells of the glass alone, which PET-MAD quenched and r²SCAN relaxed. They are from PBE0 with 1/ε∞ of exact exchange, in one snapshot of PET-MAD's zero-point and 300 K vibrations. The channel's edges are HSE06's at r²SCAN's lattice, with the valence edge raised as spin–orbit coupling raises r²SCAN's. The code is our DFT code, but for the channel's lattice and spin–orbit shift and the glass's ε∞, which are VASP's.", "check_against_measurements": {"summary": "This method failed its check, against internal photoemission from one group on 12 channels and photoemission from seven groups on silicon. Between channels, a change in the insulator's conduction edge over the channel's valence edge was 0.68 eV off (root mean square), where 0.5 was allowed and predicting no change gives 0.70. A change of insulator was 0.69 eV off for electrons, against 0.64, and 0.87 for holes, against 0.92. Without silica, both were about twice as far off as predicting no change. Against internal photoemission, the conduction edges of insulators other than silica lay 0.5 eV too low on silicon, on average, and 0.5 eV too high on germanium. Barriers for holes were 0.7 eV too high on average, and Al₂O₃'s and HfO₂'s on silicon 0.9 to 2.3 eV too high. Nine of the alloy channels weren't compared, SiGe among them. The channel's gap, which the barrier for electrons subtracts, is unchecked, as are the density, the permittivity and the bonds.", "properties": {}}, "caveats": ["The potential feels no long-range field, and it sets where the ions near the interface end up, and so the interface's dipole. Melting eight pairs again in r²SCAN moved their mean barriers by up to 0.7 eV, and the standard errors leave that out.", "A stack has a gap if r²SCAN gives it over 0.3 eV at its one k-point. The others are averaged in, and the mean is unsound if they are the majority.", "By our own rule, a cell is partly crystallised if its cations' strongest Bragg peak is over half a perfect crystal's. Glassy ones have 0.15 to 0.4 of it, and some lie between.", "The hybrid's gaps of these glasses can miss those of real films by about 2 eV either way. Silica's is 9.9 eV against a measured 8.9 (Afanas'ev and Stesmans, 2000)."], "this_stack": {"electron_barrier_ev": -1.126, "hole_barrier_ev": 2.595, "r2scan_gap_at_one_k_point_ev": 0.323}, "mean_of_all_stacks": {"electron_barrier_ev": -1.061, "hole_barrier_ev": 2.53, "percent_with_a_gap": 60.0}, "partly_crystallised": false, "strongest_bragg_peak_of_the_cations": 0.174, "mean_atom_of_the_channel_faces": {"bonds_to_insulator_anions": 2.625, "bonds_to_insulator_cations": 0.125, "bonds_along_the_face": 0.0, "share_with_under_four_bonds": 0.0}, "largest_force_left_ev_angstrom": 0.077, "quench_ps": 14.1, "structure_from_learned_potential": {"lattice_angstrom": [[11.81, 0.0, 0.0], [0.0, 11.81, 0.0], [0.0, 0.0, 34.371]], "sites_fractional": [["In", 0.0369, 0.0349, 0.4286], ["In", 0.3034, 0.2601, 0.4482], ["In", 0.9853, 0.4723, 0.4338], ["In", 0.258, 0.7779, 0.4343], ["In", 0.5052, 0.0082, 0.4331], ["In", 0.7237, 0.2525, 0.4269], ["In", 0.5027, 0.5107, 0.424], ["In", 0.731, 0.727, 0.4232], ["P", 0.1392, 0.3659, 0.395], ["P", 0.3759, 0.1304, 0.3888], ["P", 0.1299, 0.8825, 0.3862], ["P", 0.3678, 0.6383, 0.3861], ["P", 0.615, 0.3772, 0.381], ["P", 0.8788, 0.1352, 0.3885], ["P", 0.6217, 0.877, 0.3869], ["P", 0.8809, 0.6179, 0.3856], ["In", 0.0076, 0.2583, 0.3465], ["In", 0.2557, 0.0062, 0.3436], ["In", 0.9999, 0.7505, 0.3442], ["In", 0.2464, 0.4986, 0.3472], ["In", 0.4941, 0.246, 0.3421], ["In", 0.756, 0.0026, 0.346], ["In", 0.4992, 0.7514, 0.3433], ["In", 0.7524, 0.5004, 0.343], ["P", 0.125, 0.125, 0.3006], ["P", 0.375, 0.375, 0.3006], ["P", 0.125, 0.625, 0.3006], ["P", 0.375, 0.875, 0.3006], ["P", 0.625, 0.125, 0.3006], ["P", 0.875, 0.375, 0.3006], ["P", 0.625, 0.625, 0.3006], ["P", 0.875, 0.875, 0.3006], ["In", 0.0, 0.0, 0.2577], ["In", 0.25, 0.25, 0.2577], ["In", 0.0, 0.5, 0.2577], ["In", 0.25, 0.75, 0.2577], ["In", 0.5, 0.0, 0.2577], ["In", 0.75, 0.25, 0.2577], ["In", 0.5, 0.5, 0.2577], ["In", 0.75, 0.75, 0.2577], ["P", 0.125, 0.375, 0.2147], ["P", 0.375, 0.125, 0.2147], ["P", 0.125, 0.875, 0.2147], ["P", 0.375, 0.625, 0.2147], ["P", 0.625, 0.375, 0.2147], ["P", 0.875, 0.125, 0.2147], ["P", 0.625, 0.875, 0.2147], ["P", 0.875, 0.625, 0.2147], ["In", 0.0, 0.25, 0.1718], ["In", 0.25, 0.0, 0.1718], ["In", 0.0, 0.75, 0.1718], ["In", 0.25, 0.5, 0.1718], ["In", 0.5, 0.25, 0.1718], ["In", 0.75, 0.0, 0.1718], ["In", 0.5, 0.75, 0.1718], ["In", 0.75, 0.5, 0.1718], ["P", 0.125, 0.125, 0.1289], ["P", 0.375, 0.375, 0.1289], ["P", 0.125, 0.625, 0.1289], ["P", 0.375, 0.875, 0.1289], ["P", 0.625, 0.125, 0.1289], ["P", 0.875, 0.375, 0.1289], ["P", 0.625, 0.625, 0.1289], ["P", 0.875, 0.875, 0.1289], ["In", 0.9965, 0.006, 0.0827], ["In", 0.2579, 0.2397, 0.0857], ["In", 0.001, 0.5004, 0.0856], ["In", 0.2641, 0.7377, 0.0856], ["In", 0.5045, 0.9955, 0.0855], ["In", 0.7517, 0.2513, 0.0837], ["In", 0.5056, 0.4966, 0.0852], ["In", 0.75, 0.7534, 0.0844], ["P", 0.1162, 0.3558, 0.0481], ["P", 0.4016, 0.1351, 0.0408], ["P", 0.1542, 0.8859, 0.0469], ["P", 0.3858, 0.6134, 0.0391], ["P", 0.6403, 0.391, 0.0407], ["P", 0.8724, 0.1327, 0.0367], ["P", 0.6165, 0.865, 0.0387], ["P", 0.8953, 0.6457, 0.045], ["In", 0.9717, 0.3008, 0.9898], ["In", 0.3046, 0.9779, 0.0043], ["In", 0.0519, 0.7526, 0.0029], ["In", 0.2518, 0.4623, 0.0055], ["In", 0.5276, 0.2682, 0.9926], ["In", 0.7213, 0.0172, 0.9991], ["In", 0.5319, 0.712, 0.9873], ["In", 0.7834, 0.5178, 0.9974], ["O", 0.1524, 0.4387, 0.8101], ["In", 0.0325, 0.297, 0.6152], ["In", 0.3264, 0.264, 0.5619], ["O", 0.3435, 0.8318, 0.5434], ["Ga", 0.7039, 0.7012, 0.6172], ["O", 0.577, 0.3513, 0.9398], ["O", 0.3727, 0.8624, 0.9623], ["Ga", 0.9031, 0.6195, 0.7253], ["In", 0.9976, 0.1262, 0.7927], ["O", 0.0114, 0.6503, 0.6857], ["O", 0.8005, 0.5182, 0.5304], ["In", 0.0143, 0.8086, 0.7859], ["In", 0.9911, 0.0335, 0.6629], ["In", 0.7697, 0.4496, 0.5901], ["O", 0.1051, 0.911, 0.5639], ["O", 0.6708, 0.0661, 0.534], ["O", 0.4988, 0.2235, 0.5639], ["O", 0.35, 0.4549, 0.5694], ["O", 0.0002, 0.5076, 0.7429], ["In", 0.3035, 0.8068, 0.7375], ["In", 0.0622, 0.7886, 0.8897], ["O", 0.7846, 0.2968, 0.5632], ["In", 0.5316, 0.1332, 0.618], ["O", 0.7071, 0.3973, 0.7908], ["O", 0.1775, 0.579, 0.8985], ["O", 0.1403, 0.1294, 0.644], ["In", 0.6345, 0.0655, 0.8127], ["In", 0.4437, 0.4504, 0.9218], ["In", 0.1315, 0.7956, 0.6543], ["O", 0.3847, 0.2678, 0.6282], ["In", 0.78, 0.2388, 0.6641], ["O", 0.1338, 0.2267, 0.5702], ["O", 0.67, 0.9182, 0.7737], ["O", 0.6112, 0.2763, 0.648], ["O", 0.6349, 0.6977, 0.5691], ["Ga", 0.0046, 0.445, 0.7921], ["O", 0.4943, 0.5061, 0.7594], ["In", 0.666, 0.0816, 0.9093], ["O", 0.7936, 0.7492, 0.4794], ["In", 0.2912, 0.3488, 0.6778], ["O", 0.8269, 0.6102, 0.6117], ["O", 0.2766, 0.9285, 0.6282], ["O", 0.3655, 0.3485, 0.9727], ["In", 0.0574, 0.5269, 0.9417], ["O", 0.3603, 0.2764, 0.8027], ["O", 0.1746, 0.1007, 0.8022], ["In", 0.9424, 0.8489, 0.5792], ["O", 0.2506, 0.3179, 0.5063], ["O", 0.258, 0.6984, 0.6877], ["In", 0.3207, 0.506, 0.5044], ["In", 0.6456, 0.8951, 0.5572], ["O", 0.6316, 0.6799, 0.754], ["O", 0.7032, 0.6664, 0.9677], ["O", 0.1534, 0.1193, 0.4685], ["O", 0.4683, 0.7895, 0.7095], ["In", 0.6744, 0.6447, 0.5089], ["O", 0.4168, 0.1267, 0.4766], ["O", 0.385, 0.8919, 0.4619], ["In", 0.1501, 0.5856, 0.7211], ["In", 0.4281, 0.2475, 0.858], ["In", 0.968, 0.7799, 0.4789], ["O", 0.9897, 0.7272, 0.5385], ["Ga", 0.7232, 0.3478, 0.9228], ["O", 0.8441, 0.3737, 0.4442], ["In", 0.3298, 0.4382, 0.7827], ["O", 0.6601, 0.0869, 0.4536], ["O", 0.8552, 0.0959, 0.6953], ["O", 0.5688, 0.1491, 0.862], ["O", 0.7103, 0.0873, 0.6227], ["In", 0.524, 0.953, 0.7299], ["O", 0.777, 0.1315, 0.7798], ["O", 0.0022, 0.3895, 0.4989], ["O", 0.1296, 0.2313, 0.8787], ["O", 0.8807, 0.383, 0.6395], ["O", 0.7482, 0.3283, 0.7187], ["O", 0.9347, 0.8776, 0.9818], ["O", 0.5008, 0.0795, 0.7731], ["In", 0.4843, 0.5901, 0.577], ["O", 0.9981, 0.1607, 0.9474], ["In", 0.5607, 0.1825, 0.5087], ["In", 0.736, 0.7592, 0.7974], ["In", 0.1767, 0.7638, 0.5352], ["O", 0.9489, 0.0897, 0.8495], ["O", 0.1537, 0.4112, 0.6437], ["In", 0.8138, 0.1239, 0.5714], ["In", 0.0799, 0.2362, 0.5109], ["O", 0.2992, 0.0817, 0.5497], ["O", 0.1337, 0.3675, 0.9588], ["In", 0.1685, 0.4167, 0.8694], ["O", 0.924, 0.8991, 0.9038], ["Ga", 0.6766, 0.9541, 0.651], ["O", 0.7389, 0.4708, 0.8881], ["In", 0.2356, 0.2396, 0.939], ["In", 0.2808, 0.7197, 0.8312], ["O", 0.548, 0.0213, 0.6731], ["O", 0.7148, 0.9819, 0.8596], ["O", 0.6577, 0.3039, 0.4827], ["In", 0.0397, 0.9886, 0.9455], ["In", 0.976, 0.5523, 0.6365], ["O", 0.1228, 0.9351, 0.6927], ["Ga", 0.6702, 0.7251, 0.7048], ["O", 0.9259, 0.1538, 0.6191], ["In", 0.6377, 0.4775, 0.8386], ["In", 0.4273, 0.6599, 0.6689], ["O", 0.7153, 0.9382, 0.9442], ["O", 0.9038, 0.1635, 0.5122], ["O", 0.4179, 0.48, 0.661], ["O", 0.1113, 0.7623, 0.8342], ["In", 0.9938, 0.5473, 0.528], ["O", 0.3313, 0.097, 0.8757], ["O", 0.2282, 0.067, 0.9556], ["O", 0.0214, 0.6127, 0.4697], ["In", 0.1753, 0.0487, 0.5902], ["In", 0.2602, 0.0447, 0.6805], ["O", 0.5137, 0.9546, 0.5946], ["In", 0.3301, 0.1348, 0.7677], ["O", 0.3927, 0.4165, 0.4578], ["O", 0.1822, 0.584, 0.5364], ["O", 0.4008, 0.7779, 0.7887], ["Ga", 0.1822, 0.0976, 0.8563], ["O", 0.9082, 0.5469, 0.8154], ["In", 0.8894, 0.5454, 0.873], ["In", 0.3042, 0.9509, 0.9115], ["In", 0.7969, 0.0262, 0.4896], ["Ga", 0.7932, 0.2829, 0.7678], ["In", 0.9542, 0.2265, 0.8925], ["Ga", 0.4963, 0.647, 0.788], ["O", 0.9689, 0.9735, 0.7649], ["O", 0.7218, 0.8744, 0.697], ["O", 0.3685, 0.5749, 0.818], ["In", 0.658, 0.4783, 0.7379], ["In", 0.8078, 0.9836, 0.7402], ["O", 0.9383, 0.6647, 0.9145], ["O", 0.9198, 0.9394, 0.4596], ["O", 0.4355, 0.6136, 0.9443], ["O", 0.3147, 0.3445, 0.8955], ["In", 0.8202, 0.3452, 0.5047], ["O", 0.9459, 0.2955, 0.7845], ["O", 0.158, 0.7273, 0.7595], ["O", 0.1509, 0.8536, 0.4818], ["O", 0.1713, 0.6178, 0.9805], ["O", 0.3147, 0.6784, 0.4802], ["O", 0.5942, 0.474, 0.6011], ["O", 0.7655, 0.5867, 0.7037], ["O", 0.1329, 0.8198, 0.9449], ["O", 0.7789, 0.221, 0.8977], ["O", 0.1157, 0.6644, 0.6141], ["In", 0.2807, 0.7009, 0.9386], ["O", 0.1361, 0.9755, 0.8869], ["Ga", 0.3868, 0.8644, 0.5955], ["O", 0.2557, 0.45, 0.7278], ["O", 0.0216, 0.4643, 0.5833], ["O", 0.5799, 0.8195, 0.5062], ["Ga", 0.5067, 0.3797, 0.6318], ["O", 0.8746, 0.7461, 0.7543], ["O", 0.6173, 0.6499, 0.8265], ["Ga", 0.4346, 0.7644, 0.5017], ["O", 0.8755, 0.826, 0.828], ["O", 0.3959, 0.7091, 0.6106], ["O", 0.8312, 0.9431, 0.5474], ["O", 0.9758, 0.8749, 0.6362], ["In", 0.28, 0.0033, 0.4962], ["O", 0.3114, 0.7907, 0.8855], ["O", 0.8059, 0.3575, 0.967], ["O", 0.9606, 0.489, 0.9887], ["O", 0.7328, 0.8548, 0.6136], ["In", 0.1995, 0.519, 0.5943], ["Ga", 0.866, 0.9566, 0.8579], ["O", 0.6059, 0.6805, 0.6581], ["O", 0.5001, 0.4114, 0.8639], ["O", 0.9942, 0.4112, 0.891], ["O", 0.6225, 0.611, 0.4507], ["O", 0.2953, 0.198, 0.7106], ["O", 0.3366, 0.9791, 0.7317], ["In", 0.8175, 0.794, 0.9449], ["O", 0.6116, 0.1277, 0.9666], ["O", 0.4827, 0.604, 0.5179]]}, "structure_after_r2scan": {"lattice_angstrom": [[11.81, 0.0, 0.0], [0.0, 11.81, 0.0], [0.0, 0.0, 34.371]], "sites_fractional": [["In", 0.022, 0.0268, 0.4283], ["In", 0.2856, 0.2552, 0.4481], ["In", 0.9685, 0.4672, 0.4316], ["In", 0.2469, 0.7723, 0.4329], ["In", 0.4909, 0.0028, 0.433], ["In", 0.7115, 0.2445, 0.4276], ["In", 0.4923, 0.5015, 0.4256], ["In", 0.7165, 0.7207, 0.4233], ["P", 0.1307, 0.3642, 0.3961], ["P", 0.3682, 0.1297, 0.3893], ["P", 0.1215, 0.8807, 0.3857], ["P", 0.3627, 0.634, 0.3872], ["P", 0.6082, 0.374, 0.3821], ["P", 0.8704, 0.1328, 0.389], ["P", 0.614, 0.8749, 0.3875], ["P", 0.8715, 0.6181, 0.386], ["In", 0.0032, 0.2535, 0.3464], ["In", 0.252, 0.0029, 0.3434], ["In", 0.9953, 0.7466, 0.3436], ["In", 0.2428, 0.4948, 0.347], ["In", 0.4902, 0.2422, 0.3419], ["In", 0.7511, 0.9982, 0.3458], ["In", 0.4949, 0.747, 0.3434], ["In", 0.7465, 0.4958, 0.3428], ["P", 0.125, 0.125, 0.3006], ["P", 0.375, 0.375, 0.3006], ["P", 0.125, 0.625, 0.3006], ["P", 0.375, 0.875, 0.3006], ["P", 0.625, 0.125, 0.3006], ["P", 0.875, 0.375, 0.3006], ["P", 0.625, 0.625, 0.3006], ["P", 0.875, 0.875, 0.3006], ["In", 0.0, 0.0, 0.2577], ["In", 0.25, 0.25, 0.2577], ["In", 0.0, 0.5, 0.2577], ["In", 0.25, 0.75, 0.2577], ["In", 0.5, 0.0, 0.2577], ["In", 0.75, 0.25, 0.2577], ["In", 0.5, 0.5, 0.2577], ["In", 0.75, 0.75, 0.2577], ["P", 0.125, 0.375, 0.2147], ["P", 0.375, 0.125, 0.2147], ["P", 0.125, 0.875, 0.2147], ["P", 0.375, 0.625, 0.2147], ["P", 0.625, 0.375, 0.2147], ["P", 0.875, 0.125, 0.2147], ["P", 0.625, 0.875, 0.2147], ["P", 0.875, 0.625, 0.2147], ["In", 0.0, 0.25, 0.1718], ["In", 0.25, 0.0, 0.1718], ["In", 0.0, 0.75, 0.1718], ["In", 0.25, 0.5, 0.1718], ["In", 0.5, 0.25, 0.1718], ["In", 0.75, 0.0, 0.1718], ["In", 0.5, 0.75, 0.1718], ["In", 0.75, 0.5, 0.1718], ["P", 0.125, 0.125, 0.1289], ["P", 0.375, 0.375, 0.1289], ["P", 0.125, 0.625, 0.1289], ["P", 0.375, 0.875, 0.1289], ["P", 0.625, 0.125, 0.1289], ["P", 0.875, 0.375, 0.1289], ["P", 0.625, 0.625, 0.1289], ["P", 0.875, 0.875, 0.1289], ["In", 0.9958, 0.0061, 0.0836], ["In", 0.2546, 0.2429, 0.0855], ["In", 0.0045, 0.4942, 0.0853], ["In", 0.2591, 0.7432, 0.087], ["In", 0.505, 0.994, 0.0847], ["In", 0.7512, 0.25, 0.0842], ["In", 0.5064, 0.4951, 0.0868], ["In", 0.7502, 0.752, 0.0844], ["P", 0.1138, 0.3498, 0.0444], ["P", 0.3931, 0.1298, 0.0393], ["P", 0.1435, 0.8805, 0.0459], ["P", 0.3883, 0.6213, 0.0419], ["P", 0.6341, 0.3861, 0.0412], ["P", 0.8681, 0.1273, 0.0369], ["P", 0.6123, 0.8576, 0.0382], ["P", 0.8887, 0.6341, 0.0448], ["In", 0.9504, 0.2786, 0.9866], ["In", 0.2934, 0.9701, 0.0035], ["In", 0.0353, 0.7442, 0.0037], ["In", 0.2569, 0.4755, 0.0138], ["In", 0.5254, 0.2572, 0.9945], ["In", 0.7216, 0.0051, 0.9987], ["In", 0.5274, 0.6974, 0.9876], ["In", 0.7771, 0.5034, 0.9977], ["O", 0.1181, 0.4227, 0.8098], ["In", 0.0006, 0.2924, 0.6139], ["In", 0.3023, 0.2536, 0.5612], ["O", 0.3218, 0.8266, 0.5434], ["Ga", 0.6781, 0.7017, 0.6209], ["O", 0.5525, 0.3332, 0.9396], ["O", 0.3541, 0.853, 0.9601], ["Ga", 0.8654, 0.6021, 0.7252], ["In", 0.9737, 0.1047, 0.7949], ["O", 0.9781, 0.6368, 0.6872], ["O", 0.7792, 0.5169, 0.531], ["In", 0.9846, 0.7842, 0.7879], ["In", 0.9582, 0.0173, 0.6619], ["In", 0.7423, 0.4512, 0.5893], ["O", 0.0865, 0.9019, 0.5621], ["O", 0.6477, 0.0589, 0.5348], ["O", 0.4764, 0.2191, 0.5648], ["O", 0.3307, 0.4462, 0.5716], ["O", 0.9648, 0.4943, 0.745], ["In", 0.2808, 0.7818, 0.7409], ["In", 0.0498, 0.7688, 0.8918], ["O", 0.7687, 0.2952, 0.5645], ["In", 0.5027, 0.1205, 0.6187], ["O", 0.672, 0.3635, 0.7887], ["O", 0.1739, 0.5442, 0.8981], ["O", 0.1083, 0.1124, 0.6446], ["In", 0.6069, 0.037, 0.8139], ["In", 0.4214, 0.4362, 0.9205], ["In", 0.1027, 0.7823, 0.6564], ["O", 0.3498, 0.2515, 0.6268], ["In", 0.7444, 0.2354, 0.659], ["O", 0.1025, 0.2147, 0.5707], ["O", 0.641, 0.8879, 0.7788], ["O", 0.5726, 0.2708, 0.6484], ["O", 0.6137, 0.6956, 0.5716], ["Ga", 0.968, 0.4228, 0.793], ["O", 0.459, 0.4765, 0.7578], ["In", 0.6483, 0.0666, 0.9098], ["O", 0.7767, 0.7495, 0.4801], ["In", 0.2607, 0.3293, 0.6771], ["O", 0.8006, 0.6104, 0.6129], ["O", 0.248, 0.916, 0.6296], ["O", 0.3488, 0.3578, 0.9758], ["In", 0.0529, 0.5018, 0.9425], ["O", 0.3287, 0.2506, 0.8028], ["O", 0.1498, 0.0635, 0.7991], ["In", 0.9263, 0.8376, 0.5763], ["O", 0.2288, 0.3123, 0.5073], ["O", 0.2297, 0.6835, 0.6898], ["In", 0.3016, 0.4995, 0.5048], ["In", 0.621, 0.8926, 0.561], ["O", 0.5967, 0.6496, 0.7571], ["O", 0.6931, 0.6495, 0.9678], ["O", 0.1358, 0.1133, 0.4688], ["O", 0.4469, 0.7633, 0.7109], ["In", 0.6565, 0.6473, 0.5099], ["O", 0.3965, 0.1208, 0.4784], ["O", 0.3707, 0.8851, 0.4624], ["In", 0.1157, 0.5679, 0.722], ["In", 0.4044, 0.2253, 0.8578], ["In", 0.9523, 0.7711, 0.4759], ["O", 0.9742, 0.7181, 0.5363], ["Ga", 0.7007, 0.3319, 0.9234], ["O", 0.8279, 0.3707, 0.4451], ["In", 0.294, 0.4098, 0.7814], ["O", 0.6448, 0.0807, 0.4544], ["O", 0.799, 0.0351, 0.6891], ["O", 0.5441, 0.1254, 0.8623], ["O", 0.6821, 0.0886, 0.6207], ["In", 0.5019, 0.9358, 0.7275], ["O", 0.7442, 0.1023, 0.7774], ["O", 0.9806, 0.3793, 0.5013], ["O", 0.0875, 0.2108, 0.8615], ["O", 0.8497, 0.3822, 0.6389], ["O", 0.7233, 0.3015, 0.7164], ["O", 0.9109, 0.8673, 0.9835], ["O", 0.4745, 0.0535, 0.7729], ["In", 0.4638, 0.5876, 0.577], ["O", 0.9536, 0.1322, 0.9445], ["In", 0.5408, 0.1779, 0.5093], ["In", 0.7038, 0.7273, 0.7998], ["In", 0.1606, 0.7535, 0.5309], ["O", 0.9145, 0.0607, 0.8493], ["O", 0.1251, 0.3963, 0.6437], ["In", 0.7892, 0.1202, 0.5708], ["In", 0.0577, 0.2258, 0.5106], ["O", 0.2746, 0.0746, 0.5505], ["O", 0.0944, 0.3246, 0.9498], ["In", 0.1443, 0.3826, 0.8692], ["O", 0.9039, 0.8715, 0.9036], ["Ga", 0.6753, 0.9623, 0.658], ["O", 0.717, 0.4579, 0.8905], ["In", 0.2388, 0.2354, 0.9514], ["In", 0.2474, 0.676, 0.8352], ["O", 0.5324, 0.0176, 0.6741], ["O", 0.6881, 0.9578, 0.8616], ["O", 0.6398, 0.2978, 0.4835], ["In", 0.0128, 0.9706, 0.9446], ["In", 0.9485, 0.5455, 0.6362], ["O", 0.0859, 0.9226, 0.694], ["Ga", 0.6151, 0.7041, 0.7074], ["O", 0.8919, 0.1532, 0.6242], ["In", 0.626, 0.446, 0.8395], ["In", 0.3932, 0.6419, 0.6674], ["O", 0.7005, 0.9238, 0.9443], ["O", 0.8803, 0.1525, 0.5138], ["O", 0.3823, 0.4645, 0.6587], ["O", 0.0791, 0.7261, 0.8357], ["In", 0.9764, 0.539, 0.5274], ["O", 0.3097, 0.0685, 0.8691], ["O", 0.2205, 0.0611, 0.9554], ["O", 0.006, 0.6036, 0.4696], ["In", 0.1496, 0.0396, 0.5902], ["In", 0.2263, 0.0269, 0.6815], ["O", 0.4797, 0.9509, 0.5941], ["In", 0.3044, 0.1074, 0.7678], ["O", 0.3783, 0.4101, 0.4597], ["O", 0.164, 0.5738, 0.5378], ["O", 0.3662, 0.7386, 0.7919], ["Ga", 0.1594, 0.0751, 0.8536], ["O", 0.8599, 0.5134, 0.8169], ["In", 0.8706, 0.5295, 0.8753], ["In", 0.2818, 0.9385, 0.9106], ["In", 0.7761, 0.012, 0.4903], ["Ga", 0.7627, 0.2528, 0.7659], ["In", 0.9299, 0.2068, 0.8902], ["Ga", 0.4657, 0.6101, 0.7908], ["O", 0.9405, 0.95, 0.7678], ["O", 0.6717, 0.8514, 0.7024], ["O", 0.339, 0.5363, 0.8204], ["In", 0.6246, 0.4497, 0.7369], ["In", 0.78, 0.9435, 0.7435], ["O", 0.9316, 0.6414, 0.9169], ["O", 0.9059, 0.9343, 0.4607], ["O", 0.4243, 0.6006, 0.9446], ["O", 0.2928, 0.3118, 0.8976], ["In", 0.8002, 0.3422, 0.5053], ["O", 0.9151, 0.2707, 0.7828], ["O", 0.1268, 0.7096, 0.7598], ["O", 0.1338, 0.8511, 0.4799], ["O", 0.1621, 0.6029, 0.9805], ["O", 0.2896, 0.6755, 0.4823], ["O", 0.5661, 0.4625, 0.5989], ["O", 0.7274, 0.5656, 0.7054], ["O", 0.1118, 0.8082, 0.9478], ["O", 0.7534, 0.2097, 0.8951], ["O", 0.0924, 0.6502, 0.6171], ["In", 0.2706, 0.6901, 0.9415], ["O", 0.1125, 0.9603, 0.8877], ["Ga", 0.3577, 0.8564, 0.5958], ["O", 0.2204, 0.4303, 0.7268], ["O", 0.9982, 0.4583, 0.5835], ["O", 0.5608, 0.8164, 0.5088], ["Ga", 0.47, 0.3682, 0.6266], ["O", 0.8423, 0.7291, 0.755], ["O", 0.5871, 0.6162, 0.8287], ["Ga", 0.4155, 0.7614, 0.5022], ["O", 0.8448, 0.7936, 0.8298], ["O", 0.3673, 0.701, 0.6104], ["O", 0.8062, 0.9348, 0.5501], ["O", 0.9529, 0.8609, 0.6337], ["In", 0.2617, 0.9977, 0.496], ["O", 0.2679, 0.7703, 0.8863], ["O", 0.7834, 0.3408, 0.9673], ["O", 0.9494, 0.4641, 0.9877], ["O", 0.7015, 0.8552, 0.6192], ["In", 0.1778, 0.5082, 0.5955], ["Ga", 0.8376, 0.9267, 0.8586], ["O", 0.5736, 0.6569, 0.6577], ["O", 0.4809, 0.3872, 0.8639], ["O", 0.9709, 0.3917, 0.8891], ["O", 0.608, 0.6082, 0.4522], ["O", 0.2662, 0.1784, 0.7112], ["O", 0.3117, 0.9527, 0.7299], ["In", 0.8009, 0.778, 0.9459], ["O", 0.6083, 0.1174, 0.968], ["O", 0.4622, 0.6012, 0.518]]}, "definitions": "The barrier for holes is the channel's valence edge less the insulator's, and that for electrons is the insulator's conduction edge less the channel's. By our own rule, the glass's valence edge passes over one filled level for every 20 anions, which in oxides usually puts it 0.2 to 0.7 eV under the highest, and with nitrogen can put it further. Its conduction edge passes over up to as many empty levels that are spread over fewer than ten atoms.", "run_times": ["r²SCAN and HSE06 on the channel's crystal in our DFT code (8 atoms): 28 s on 16 vCPUs (AMD EPYC).", "melt, quench and vibrations of the glass with PET-MAD, 6 runs (115 atoms): 1,125 to 2,936 s each on 4 vCPUs (AMD EPYC, Intel Xeon).", "r²SCAN relaxation of the glass in our DFT code, 6 runs (115 atoms): 161 to 411 s each on 16 vCPUs (AMD EPYC, Intel Xeon).", "levels of the glass in our DFT code, once with HSE06 and twice with dielectric-dependent PBE0, 6 runs (115 atoms): 314 to 656 s each on 16 vCPUs (AMD EPYC, Intel Xeon).", "melt and quench of the insulator on the channel with PET-MAD, 10 runs (265 atoms): 1,167 to 1,641 s each on 16 vCPUs (AMD EPYC).", "r²SCAN relaxation of the stack in our DFT code, 10 runs (265 atoms): 251 to 533 s each on 16 vCPUs (AMD EPYC, Intel Xeon)."]}